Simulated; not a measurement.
{"formula": "Mg4Ir2SnSi", "space_group": "P-6m2", "property": "electric field gradients and quadrupole couplings", "method": {"name": "r²SCAN", "program": "dft", "known_error": "These runs use's own PAW data, which differ from the ground state's."}, "notes": ["The gradients are for atoms at rest. Vzz is the tensor's principal value of largest size. A coupling is the size of eQVzz/h, for the isotope's tabulated quadrupole moment Q (Stone, IAEA, INDC(NDS)-0833, 2021). A site's number counts its element's sites in the structure's order.", "Spin–orbit coupling is left out, which can move the gradients at and beside Ir and Sn. In our tests it moved some heavy elements' by next to nothing, and Bi's in Bi₂Se₃ by over half."], "caution": "Some of these results are doubtful; see the notes after them.", "values": {"sites": {"Mg1": {"Vzz_1e21_V_per_m2": -0.51, "asymmetry": 0.0, "isotope": "25Mg", "quadrupole_coupling_size_MHz": 2.47, "highest_NQR_line_MHz": 0.742}, "Mg2": {"Vzz_1e21_V_per_m2": -0.91, "asymmetry": 0.0, "isotope": "25Mg", "quadrupole_coupling_size_MHz": 4.37, "highest_NQR_line_MHz": 1.31}, "Ir1": {"Vzz_1e21_V_per_m2": -7.47, "asymmetry": 0.0, "Vzz_axis": "along c", "isotope": "191Ir", "quadrupole_coupling_size_MHz": 147, "highest_NQR_line_MHz": 73.7}, "Ir2": {"Vzz_1e21_V_per_m2": -7.67, "asymmetry": 0.0, "Vzz_axis": "along c (towards a neighbouring Mg)", "isotope": "191Ir", "quadrupole_coupling_size_MHz": 151, "highest_NQR_line_MHz": 75.7}, "Sn": {"Vzz_1e21_V_per_m2": 33.5, "asymmetry": 0.0}, "Si": {"Vzz_1e21_V_per_m2": 6.18, "asymmetry": 0.0}}}, "structure": {"cell": {"a": 4.368, "c": 8.705}, "sites": [["Mg", "2g", 0, 0, 0.335], ["Mg", "2h", "1/3", "2/3", 0.1761], ["Ir", "1a", 0, 0, 0], ["Ir", "1d", "1/3", "2/3", 0.5], ["Sn", "1e", "2/3", "1/3", 0], ["Si", "1f", "2/3", "1/3", 0.5]], "relaxed_in": "r²SCAN", "starting_structure": "a calculated one from the Open Quantum Materials Database"}, "ground_state": {"method": "r²SCAN", "program": "dft", "energy_above_hull_meV_per_atom": 64, "magnetic_order": "none"}, "notes_on_the_results": {"notes": ["At Ir2, a coarser mesh of k-points changes the gradient by 20%.", "By Löwdin's projections in the DFT code, Ir1's d orbitals hold 8.53 electrons, and dxy + dx²−y² − (dxz + dyz)/2 − dz² is −0.11, with z along the axis of Vzz; Ir2's d orbitals hold 8.45 electrons, and dxy + dx²−y² − (dxz + dyz)/2 − dz² is −0.14, with z along the axis of Vzz. These counts move charge from anions to cations, so they compare only between sites with like neighbours, and to about 0.03 electron. A positive imbalance makes Vzz more positive, but uneven p orbitals, which aren't counted, often outweigh it.", "The gradient at Ir1 and Ir2 is less sure than the known error says.", "At Mg1, Mg2, Sn and Si, a coarser mesh of k-points may change the gradient by up to a quarter, or by 0.04 × 10²¹ V/m² where it is small."]}, "run_times": {"this_property": ["r²SCAN single point with electric field gradients (8 atoms, 3,610 k-points): 2.5 min on 4 vCPUs (Intel Xeon).", "r²SCAN single point with electric field gradients on a coarser k-mesh as a check (8 atoms, 1,800 k-points): 42 s on 4 vCPUs (Intel Xeon).", "r²SCAN single point (8 atoms, 726 k-points): 21 s on 4 vCPUs (AMD EPYC).", "Together these used 14 vCPU-minutes."]}}